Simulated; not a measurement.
{"formula": "Ca2LaYTe4", "space_group": "P2/m", "property": "Bader charges", "method": {"name": "r²SCAN+rVV10, with Bader's analysis of the density", "program": "our DFT code", "known_error": "In our tests on over 100 crystals, our DFT code's and VASP's mean charges of an element differed by 0.01 e in the median, and by about 0.3 e at most, in perchlorates, where our DFT code's match a calculation with all the electrons."}, "notes": ["A Bader charge is not an oxidation state: in a salt it's usually smaller, and in an alloy it also counts how the atoms share the space.", "Our own script averages the atoms' charges, and gives any maximum of the density on a bond between two like atoms of a non-metal or metalloid to those atoms.", "Electrons between the atoms, as in an electride, count as an atom's unless the density has a maximum there.", "The values leave out spin–orbit coupling."], "values": {"mean_charges_e": {"Ca": 1.42, "La": 1.52, "Y": 1.7, "Te": -1.52}, "mean_basin_volumes_Å3": {"Ca": 14.6, "La": 24.3, "Y": 17.9, "Te": 44.9}}, "structure": {"cell": {"a": 7.691, "b": 4.427, "c": 7.808, "beta": 109.05}, "sites": [["Ca", "1a", 0, 0, 0], ["Ca", "1e", 0.5, 0.5, 0], ["La", "1f", 0, 0.5, 0.5], ["Y", "1g", 0.5, 0, 0.5], ["Te", "2m", 0.2606, 0, 0.7565], ["Te", "2n", 0.2579, 0.5, 0.2496]], "relaxed_in": "r²SCAN+rVV10", "starting_structure": "a calculated one from the Alexandria database"}, "ground_state": {"method": "r²SCAN+rVV10", "program": "our DFT code", "energy_above_hull_meV_per_atom": 43, "magnetic_order": "none"}, "run_times": {"this_property": ["Our DFT code, r²SCAN+rVV10 single point with Bader charges (8 atoms, 378 k-points): 24 s on 16 vCPUs (Intel Xeon)."]}}